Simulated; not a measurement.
{"formula": "RbKAs2O6", "space_group": "C2/c", "property": "relaxed structure and formation energy", "method": {"name": "r²SCAN", "program": "dft", "known_error": "On oxides and halides in our tests, it missed measured formation enthalpies by 0.07 eV per atom and volumes by 1% on average. Its competing phases and elements may have used any of our builds. Put on one zero, their energies agreed within 0.13 meV per atom in nine of ten, but about one magnetic run in fifty ended in another state."}, "notes": ["A learned potential took the relaxation's first steps, and DFT finished it. No distortion of lower symmetry was looked for, except any that an order of spins or orbitals brings, so the crystal may be unstable against one.", "The hull is built from a list of measured and predicted phases of these elements, in the same method. Most of those were relaxed by a learned potential and then loosely by DFT, which in a few left the potential's cell as it was.", "A label such as O1 counts that element's sites, in the structure's order.", "The formation energy is relative to bcc Rb, bcc K, black As (not its usual form) and O₂ molecules.", "Our list of phases has no other structure of this formula, so none was compared.", "The gap in r²SCAN is typically 20 to 30% too narrow, by our tests."], "structure": {"cell": {"a": 11.554, "b": 11.601, "c": 5.033, "beta": 89.99}, "sites": [["Rb", "4e", 0, 0.1856, 0.25], ["K", "4e", 0, 0.6102, 0.25], ["As", "8f", 0.233, 0.0877, 0.7808], ["O", "8f", 0.1254, 0.4046, 0.2356], ["O", "8f", 0.1463, 0.1968, 0.7298], ["O", "8f", 0.1854, 0.0332, 0.092]], "relaxed_in": "r²SCAN", "before_relaxation": {"source": "a calculated one from the Alexandria database", "space_group": "C2/c", "cell": {"a": 11.673, "b": 12.027, "c": 5.146, "beta": 90.13}, "sites": [["Rb", "4e", 0, 0.1863, 0.25], ["K", "4e", 0, 0.6092, 0.25], ["As", "8f", 0.2311, 0.0856, 0.7795], ["O", "8f", 0.1259, 0.4059, 0.2354], ["O", "8f", 0.1437, 0.1929, 0.7272], ["O", "8f", 0.1828, 0.0339, 0.0922]]}}, "values": {"formation_energy_eV_per_atom": -1.662, "energy_above_hull_meV_per_atom": 6, "cohesive_energy_eV_per_atom": 4.1, "band_gap_eV": 4.11, "gap_is_direct": false, "least_direct_gap_eV": 4.17, "density_g_per_cm3": 3.65, "volume_Å3_per_atom": 16.86, "magnetic_order": "none", "dimensions_of_bonding": 3, "is_polar": false, "nearest_neighbours_Å": {"As–O": 1.63, "K–O": 2.79, "Rb–O": 2.89}, "neighbours": {"Rb": "8 O at 2.89 to 3.12 Å [2 more O at 3.74 Å]", "K": "8 O at 2.79 to 2.97 Å [KO₈ cube]", "As": "4 O (1 at 1.63, 1 at 1.64 and 2 at 1.78 Å) [AsO₄ tetrahedron, angles 95 to 124°]", "O1": "1 As at 1.64 Å, 3 K (1 at 2.79, 1 at 2.85 and 1 at 2.97 Å) and 1 Rb at 2.93 Å", "O2": "1 As at 1.63 Å, 1 K at 2.81 Å and 2 Rb at 2.95 and 3.12 Å", "O3": "2 As at 1.78 Å (131° apart) and 1 Rb at 2.89 Å"}, "shortest_distances_of_other_pairs_Å": {"Rb–K": 3.46, "K–K": 3.59}, "lowest_mixture_of_other_formulas": [{"formula": "KAsO3", "space_group": "Pbcn", "share_of_atoms": 0.5, "formation_energy_eV_per_atom": -1.671, "structure_is_from": "the Materials Project"}, {"formula": "RbAsO3", "space_group": "P2_1/c", "share_of_atoms": 0.5, "formation_energy_eV_per_atom": -1.665, "structure_is_from": "Alexandria"}], "energy_above_that_mixture_meV_per_atom": 6}, "notes_on_the_results": {"notes": ["Through its 4 O, As shares corners with 2 As (As–O–As 131°). That count leaves out Rb and K.", "No moments survive from a start with parallel spins.", "The band gap is indirect, from the zone-boundary point k = (0, 1, 0) to Γ. The least direct gap lies at Γ. Here k is in the reciprocal axes of the conventional cell."]}, "run_times": {"relaxation_and_ground_state": ["The learned potential PET-MAD, first guess at the structure, which DFT may not use (20 atoms): 17 s on 4 vCPUs (AMD EPYC).", "r²SCAN single point (20 atoms, 24 k-points, spin-polarised): 17 s on 4 vCPUs (Intel Xeon).", "r²SCAN single point (20 atoms, 135 k-points): 13 s on 16 vCPUs (Intel Xeon).", "r²SCAN relaxation (20 atoms, 24 k-points, 7 steps): 14 s on 16 vCPUs (Intel Xeon).", "r²SCAN single point with band energies (20 atoms, 24 k-points, bands at 65 k-points): 15 s on 16 vCPUs (Intel Xeon).", "r²SCAN single point with band energies (20 atoms, 24 k-points, bands at 10 k-points): 14 s on 4 vCPUs (Intel Xeon).", "Together these used 14 vCPU-minutes."]}}